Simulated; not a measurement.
{"formula": "Ba2Sr2Bi2O", "space_group": "I4/mmm", "property": "dielectric response", "method": {"name": "r²SCAN perturbation theory for the field, and r²SCAN+rVV10 finite displacements for the vibrations, at 0 K", "program": "dft", "known_error": "In our tests against measurements, in r²SCAN, electronic permittivities of main-group and closed-shell compounds were typically 4% too high (65 crystals), and static ones from 20 to 40 were 16% off (20, mostly measured at room temperature)."}, "notes": ["In our tests on crystals that have gaps under 1.5 eV and no Pb or Bi, the electronic permittivity was up to 40% off.", "The indices and the reflectance, at normal incidence, hold well below the gap and above the vibrations, and the polarisability is by Clausius and Mossotti's relation. A single permittivity is a mean over directions, and the single index and the reflectance follow from the mean electronic permittivity. The principal indices are listed lowest first, and the birefringence is their spread.", "Tensors have x along a and y in the plane of a and b, and a Born tensor is that of the atom at its site's listed position, with a row for each direction of the field.", "The listed frequencies are harmonic, at Γ and transverse, with each degenerate set given once. Stability away from Γ wasn't calculated.", "The remaining notes are on the crystal's structure and ground state.", "The ground state's two gaps alone don't show whether spin–orbit coupling has inverted the bands.", "Without spin–orbit coupling, the gap in r²SCAN+rVV10 of a compound of Pb, Bi or Po can be far wider than the real one, as it is in PbTe and Bi₂Te₃.", "With spin–orbit coupling a gap in r²SCAN+rVV10 is usually too narrow, unless the bands are inverted, so it needn't be nearer the real one than the gap without."], "caution": "Some of these results are doubtful; see the notes after them.", "structure": {"cell": {"a": 5.103, "c": 18.11}, "sites": [["Ba", "4e", 0, 0, 0.1662], ["Sr", "4c", 0, 0.5, 0], ["Bi", "4e", 0, 0, 0.3664], ["O", "2a", 0, 0, 0]], "relaxed_in": "r²SCAN+rVV10", "starting_structure": "a calculated one, made by putting other elements into a structure from the Materials Project or the Crystallography Open Database and relaxing it with the learned potential PET-OMat"}, "values": {"static_permittivity": 26.7, "electronic_permittivity": 8.5, "ionic_permittivity": 18.2, "refractive_index": 2.92, "principal_refractive_indices": [2.755, 2.992, 2.992], "birefringence": 0.238, "reflectance_below_the_gap": 0.239, "electronic_polarisability_Å3_per_formula_unit": 40.2, "static_permittivity_tensor": [[19.4, 0, 0], [0, 19.4, 0], [0, 0, 41.4]], "electronic_permittivity_tensor": [[8.95, 0, 0], [0, 8.95, 0], [0, 0, 7.59]], "born_charges_e": [{"site": "Ba", "mean": 2.55, "tensor": [[2.65, 0, 0], [0, 2.65, 0], [0, 0, 2.34]]}, {"site": "Sr", "mean": 2.29, "tensor": [[2.69, 0, 0], [0, 2.02, 0], [0, 0, 2.17]]}, {"site": "Bi", "mean": -3.23, "tensor": [[-3.35, 0, 0], [0, -3.35, 0], [0, 0, -3.0]]}, {"site": "O", "mean": -3.22, "tensor": [[-3.31, 0, 0], [0, -3.31, 0], [0, 0, -3.03]]}], "infrared_active_frequencies_cm-1": [48, 76, 86, 101, 150, 216, 247], "permittivity_that_each_adds": [10.4, 2.11, 3.07, 0.17, 0.08, 0.71, 1.73], "other_optical_frequencies_cm-1": [50, 81, 85, 87, 94], "highest_polar_longitudinal_frequency_cm-1": 284}, "ground_state": {"method": "r²SCAN+rVV10", "program": "dft", "energy_above_hull_meV_per_atom": 0, "magnetic_order": "none"}, "notes_on_the_results": {"notes": ["The least direct gap is only 0.76 eV in r²SCAN+rVV10, whose gaps are usually too narrow, and spin–orbit coupling is left out, so the electronic permittivity and the figures that follow from it may be far off.", "Of the 18.2 that the ions add to the mean permittivity, 10.4 comes from the vibration at 48 cm⁻¹ (kinetic energy 60% Ba, 20% O and 14% Bi), 3.07 from that at 86 cm⁻¹ (64% Sr and 34% Bi) and 2.11 from that at 76 cm⁻¹ (67% Ba, 18% Bi and 15% Sr). The polar vibrations' mean frequency, weighted by what each adds and taken over inverse squares, is 58 cm⁻¹.", "The lowest optical vibration's kinetic energy is 60% Ba, 20% O and 14% Bi, and the highest one's 97% O.", "Spin–orbit coupling more than halves the gap in r²SCAN+rVV10, so these values, which leave it out, may be far off.", "The structure's symmetry forbids piezoelectricity."]}, "run_times": {"this_property": ["r²SCAN+rVV10 finite-difference Γ-point phonons with their ground state, 2 runs (7 atoms): 43 s (200 k-points) and 2.5 min (800 k-points) on 16 vCPUs (AMD EPYC).", "r²SCAN DFPT permittivity and Born charges with their ground state (7 atoms, 200 k-points, further k-points of its own for the field's response): 29 s on 16 vCPUs (AMD EPYC).", "Together these used 59 vCPU-minutes."]}}